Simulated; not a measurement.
{"material": "amorphous SiO₂/largely crystalline HfO₂ with an oxide layer of 50% Lu and 50% Mg", "family": "dipole layers between amorphous silica and largely crystalline hafnia", "design": {"dopant": "Mg", "codopant": "Lu", "share": 50}, "added_cations_1e14_per_cm2": {"Lu": 3.63, "Mg": 3.63}, "method": "Learned potentials made this structure. NEP89 quenched the two films, and PET-MAD relaxed them, and then, with every mass set to 25 u, melted the middle of the stack at 5000 K, held it at 3200 K for 4.5 ps, cooled it to 1400 K in 9 ps and then to 100 K, and relaxed it. r²SCAN at 500 eV (PAW, Γ point, dipole correction) then relaxed it for up to 12 steps, towards 0.12 eV/Å. Atoms tagged 0 stayed where the potentials put them, and those tagged 2 moved as one body. The undoped stacks' and crystalline oxides' values were calculated beforehand in the DFT code, with the same PAW files. A threshold shift is the vacuum step of a blank, which is the same stack with a layer of HfO₂, less this stack's.", "check_against_measurements": "This method missed its check: for six elements, differences between mean shifts were 0.32 V off, where 0.25 was allowed and predicting no change gives 0.44. That supports a large change's direction, and not its size. The other quantities are unchecked. No measured shift was compared for Lu.", "limits": "There is no silicon channel, gate metal or fixed charge, and the layer was put at the interface by hand. The potentials have no explicit long-range electrostatics. PET-MAD's energies favour large dipoles more than r²SCAN's do, so it probably exaggerates differences between layers. The slab's free faces can set its gap. The melt's height is fixed by an assumed volume for each oxide, which the added thickness mostly repeats.", "note": "This is one small glass. Its step scatters from glass to glass by 0.6 to 1.2 V, depending on the layer, so only the mean of many is a prediction. A state's shares are as the DFT code divides it among the atoms, and another division would give other shares.", "zero_of_the_shifts": "The blank only adds HfO₂ to HfO₂, which should shift nothing, yet its vacuum step lies 0.26 ± 0.05 V from that of the stack with no layer, for an unknown cause. So the zero of these shifts is unsure by about that much, and those from the blank were mostly more negative than the measured ones.", "threshold_shift_of_all_cells_V": {"mean": -0.289, "standard_error": 0.077, "cells": 128, "mean_from_the_stack_with_no_layer": -0.025}, "r2SCAN": {"vacuum_step_hafnia_less_silica_eV": -1.363, "slab_gap_eV": 4.063, "highest_filled_state_shares": {"O": 0.89, "Si": 0.0, "Hf": 0.03, "Lu": 0.06, "Mg": 0.02}, "lowest_empty_state_shares": {"O": 0.39, "Si": 0.0, "Hf": 0.61, "Lu": 0.0, "Mg": 0.0}, "threshold_shift_V": -0.196, "largest_force_left_eV_per_angstrom": 0.093, "dopants": {"Lu": {"effective_coordination_number": 5.24, "oxygen_bond_angstrom": 2.193, "share_of_its_oxygens_on_Si": 0.58, "share_of_its_oxygens_on_Hf": 0.53}, "Mg": {"effective_coordination_number": 3.8, "oxygen_bond_angstrom": 1.998, "share_of_its_oxygens_on_Si": 0.62, "share_of_its_oxygens_on_Hf": 0.38}}, "Si_O_Si_bridges": 41, "oxygens_on_one_Si": 14, "O_O_bonds": 0}, "structure_from_the_learned_potentials": {"cell_angstrom": [10.5, 10.5, 29.0], "elements": "O O Si O O O O Si Si O O Si O O O Si O O Si Si Si O O Si O O O Si O O Si Si O O O O O Si Si O O O Si Si O O Si O O Si O O O O O O O O O Si O Si Si O O O O Si Si O O Si O Hf O Hf O Hf Hf O O Hf Hf O O O O Hf O O O O O O O Hf O Hf O Hf O Hf O O Hf O O Hf O O O Hf O Hf O O O O O Hf O O O Hf O O O O Hf Hf O Hf Hf Hf O O O Hf O O O O O Hf O Lu Mg Mg Mg Lu O Lu O O O Lu O Mg O O O O", "tags": "011101000101001110010010000011001100010010101110111010100001101011110111112211121121222211222112111112122111222222221111121112121221121222211222111111111111111111", "positions_angstrom": [[2.293, 9.936, 7.378], [7.713, 0.606, 10.359], [5.459, 7.589, 12.115], [3.171, 4.653, 11.398], [10.026, 10.475, 7.583], [1.375, 6.233, 12.423], [7.614, 9.796, 6.274], [3.198, 8.731, 6.783], [0.568, 2.601, 8.851], [4.079, 2.019, 12.501], [9.346, 1.275, 5.486], [3.789, 1.291, 11.099], [1.461, 1.271, 8.859], [9.196, 4.045, 5.618], [6.739, 4.8, 16.014], [6.356, 5.871, 9.991], [8.643, 5.401, 13.453], [6.15, 9.936, 8.43], [1.002, 10.329, 8.277], [6.579, 3.513, 14.978], [3.392, 6.002, 7.66], [3.493, 7.612, 7.936], [7.958, 2.805, 14.712], [0.441, 7.893, 5.983], [5.853, 1.203, 6.468], [0.282, 7.858, 7.625], [1.754, 5.787, 7.726], [6.083, 5.442, 6.925], [6.865, 7.043, 12.827], [4.977, 0.345, 10.573], [0.398, 6.431, 8.435], [9.341, 2.633, 6.407], [7.884, 5.921, 10.666], [3.604, 2.485, 10.019], [2.081, 8.043, 5.711], [0.166, 2.857, 7.309], [4.703, 9.292, 6.302], [3.056, 3.99, 9.861], [6.062, 10.117, 6.813], [10.09, 9.16, 5.402], [2.877, 5.11, 14.164], [6.029, 2.026, 8.929], [2.884, 5.685, 12.678], [9.2, 10.286, 6.178], [1.004, 9.448, 9.617], [1.459, 3.801, 9.515], [1.039, 10.068, 11.099], [9.614, 5.577, 7.839], [10.193, 0.388, 11.39], [1.028, 2.719, 15.722], [9.718, 2.317, 9.67], [6.267, 6.156, 8.368], [5.199, 9.034, 12.675], [4.55, 5.86, 6.458], [2.366, 0.484, 11.501], [10.116, 6.56, 5.471], [7.469, 5.895, 6.152], [5.995, 3.833, 6.929], [8.076, 2.392, 7.386], [6.268, 0.568, 9.605], [5.735, 4.542, 10.578], [9.087, 5.544, 6.263], [9.033, 1.46, 10.876], [3.85, 4.76, 8.629], [1.166, 8.697, 11.942], [4.146, 6.736, 12.714], [5.609, 7.24, 10.554], [0.49, 7.268, 11.55], [6.465, 2.39, 7.411], [8.745, 2.472, 12.044], [0.507, 6.697, 10.014], [8.214, 6.356, 12.199], [4.826, 2.248, 18.395], [8.145, 0.406, 19.435], [4.602, 0.485, 21.589], [8.094, 1.747, 23.168], [0.994, 9.561, 17.846], [1.105, 5.808, 19.358], [3.07, 3.566, 18.132], [6.34, 2.898, 23.596], [2.872, 5.081, 16.846], [6.556, 8.35, 17.198], [9.841, 4.333, 22.065], [2.757, 7.07, 19.33], [4.602, 5.735, 21.583], [9.848, 0.457, 23.542], [1.091, 0.491, 21.584], [4.596, 6.995, 23.165], [0.904, 2.08, 14.208], [9.819, 9.64, 19.893], [9.85, 8.148, 23.594], [8.098, 8.463, 21.781], [4.599, 8.462, 21.776], [6.69, 7.122, 19.137], [6.417, 4.552, 19.904], [4.595, 1.747, 23.168], [6.223, 10.258, 19.812], [4.722, 6.222, 19.408], [9.828, 4.509, 20.006], [6.463, 3.562, 17.856], [3.392, 0.082, 14.704], [1.092, 1.748, 23.166], [0.905, 6.978, 17.446], [1.091, 3.215, 21.775], [1.094, 6.998, 23.161], [2.779, 9.786, 20.034], [9.97, 1.626, 19.579], [9.739, 3.13, 18.314], [6.351, 0.457, 23.539], [4.594, 3.209, 21.773], [2.844, 5.705, 23.527], [9.847, 9.585, 22.068], [8.09, 5.741, 21.584], [2.843, 4.328, 22.062], [8.092, 3.214, 21.777], [1.086, 5.738, 21.581], [7.754, 2.086, 18.412], [2.977, 4.647, 19.896], [4.903, 4.876, 17.936], [9.826, 8.338, 17.982], [4.699, 7.691, 17.936], [2.845, 8.145, 23.593], [2.487, 1.788, 19.232], [4.305, 0.566, 19.46], [8.3, 4.565, 17.953], [6.345, 5.706, 23.541], [8.451, 7.443, 16.681], [6.345, 8.147, 23.598], [2.727, 8.268, 17.626], [6.35, 9.581, 22.07], [8.102, 0.49, 21.586], [1.092, 0.373, 19.447], [8.121, 5.792, 19.538], [6.343, 4.332, 22.067], [5.784, 9.843, 16.116], [9.842, 2.899, 23.594], [2.845, 0.456, 23.535], [8.096, 6.995, 23.169], [2.844, 2.897, 23.593], [3.056, 7.58, 15.741], [9.802, 6.993, 19.442], [1.097, 8.465, 21.771], [9.841, 5.707, 23.537], [2.848, 9.581, 22.068], [5.757, 2.605, 16.073], [9.573, 3.418, 13.678], [1.525, 5.814, 15.742], [7.703, 6.334, 15.152], [2.524, 1.262, 13.523], [4.348, 1.015, 16.263], [1.036, 4.109, 18.267], [4.526, 8.849, 14.638], [0.405, 4.224, 15.418], [5.589, 4.152, 13.892], [5.959, 7.281, 15.528], [4.509, 5.616, 15.632], [8.15, 9.604, 17.918], [5.071, 3.69, 12.118], [10.498, 2.053, 16.805], [3.722, 10.155, 17.766], [2.556, 2.471, 16.33], [9.474, 7.382, 12.056]]}, "structure_after_r2SCAN": {"cell_angstrom": [10.5, 10.5, 29.0], "elements": "O O Si O O O O Si Si O O Si O O O Si O O Si Si Si O O Si O O O Si O O Si Si O O O O O Si Si O O O Si Si O O Si O O Si O O O O O O O O O Si O Si Si O O O O Si Si O O Si O Hf O Hf O Hf Hf O O Hf Hf O O O O Hf O O O O O O O Hf O Hf O Hf O Hf O O Hf O O Hf O O O Hf O Hf O O O O O Hf O O O Hf O O O O Hf Hf O Hf Hf Hf O O O Hf O O O O O Hf O Lu Mg Mg Mg Lu O Lu O O O Lu O Mg O O O O", "tags": "011101000101001110010010000011001100010010101110111010100001101011110111112211121121222211222112111112122111222222221111121112121221121222211222111111111111111111", "positions_angstrom": [[2.293, 9.936, 7.378], [7.716, 0.558, 10.306], [5.322, 7.495, 12.128], [3.137, 4.608, 11.397], [10.026, 10.475, 7.583], [1.295, 6.162, 12.41], [7.614, 9.796, 6.274], [3.198, 8.731, 6.783], [0.568, 2.601, 8.851], [3.963, 1.956, 12.517], [9.346, 1.275, 5.486], [3.741, 1.233, 11.102], [1.461, 1.271, 8.859], [9.196, 4.045, 5.618], [6.448, 4.55, 16.061], [6.279, 5.812, 9.987], [8.458, 5.293, 13.458], [6.15, 9.936, 8.43], [1.002, 10.329, 8.277], [6.3, 3.315, 14.968], [3.392, 6.002, 7.66], [3.493, 7.612, 7.936], [7.689, 2.642, 14.661], [0.441, 7.893, 5.983], [5.853, 1.203, 6.468], [0.282, 7.858, 7.625], [1.754, 5.787, 7.726], [6.083, 5.442, 6.925], [6.75, 6.997, 12.82], [4.98, 0.342, 10.587], [0.398, 6.431, 8.435], [9.341, 2.633, 6.407], [7.791, 5.903, 10.674], [3.593, 2.452, 10.032], [2.081, 8.043, 5.711], [0.166, 2.857, 7.309], [4.703, 9.292, 6.302], [3.06, 3.964, 9.853], [6.062, 10.117, 6.813], [10.09, 9.16, 5.402], [2.675, 4.928, 14.154], [6.029, 2.026, 8.929], [2.773, 5.572, 12.702], [9.2, 10.286, 6.178], [0.987, 9.418, 9.593], [1.465, 3.794, 9.502], [0.985, 10.01, 11.081], [9.614, 5.577, 7.839], [10.157, 0.358, 11.361], [0.764, 2.486, 15.691], [9.721, 2.314, 9.673], [6.267, 6.156, 8.368], [5.01, 8.936, 12.667], [4.55, 5.86, 6.458], [2.325, 0.404, 11.458], [10.116, 6.56, 5.471], [7.469, 5.895, 6.152], [5.995, 3.833, 6.929], [8.076, 2.392, 7.386], [6.255, 0.565, 9.601], [5.687, 4.453, 10.54], [9.087, 5.544, 6.263], [9.007, 1.427, 10.84], [3.85, 4.76, 8.629], [1.064, 8.643, 11.934], [4.03, 6.633, 12.808], [5.432, 7.114, 10.572], [0.404, 7.205, 11.564], [6.465, 2.39, 7.411], [8.624, 2.43, 11.986], [0.45, 6.679, 10.017], [8.102, 6.298, 12.218], [4.513, 1.91, 18.356], [7.803, 0.088, 19.422], [4.252, 0.153, 21.575], [7.744, 1.415, 23.154], [0.659, 9.261, 17.843], [0.775, 5.496, 19.336], [2.749, 3.26, 18.121], [5.99, 2.566, 23.582], [2.529, 4.841, 16.896], [6.223, 8.047, 17.209], [9.49, 4.001, 22.051], [2.424, 6.752, 19.338], [4.252, 5.403, 21.569], [9.497, 0.125, 23.528], [0.741, 0.159, 21.57], [4.246, 6.663, 23.151], [0.698, 1.907, 14.154], [9.481, 9.315, 19.883], [9.5, 7.816, 23.58], [7.748, 8.131, 21.767], [4.249, 8.13, 21.762], [6.347, 6.782, 19.138], [6.094, 4.205, 19.895], [4.245, 1.415, 23.154], [5.882, 9.923, 19.8], [4.375, 5.884, 19.4], [9.478, 4.17, 19.994], [6.151, 3.24, 17.842], [3.172, -0.112, 14.642], [0.742, 1.416, 23.152], [0.581, 6.688, 17.463], [0.741, 2.883, 21.761], [0.744, 6.666, 23.147], [2.441, 9.456, 20.018], [9.64, 1.296, 19.534], [9.417, 2.81, 18.288], [6.001, 0.125, 23.525], [4.244, 2.877, 21.759], [2.494, 5.373, 23.513], [9.497, 9.253, 22.054], [7.74, 5.409, 21.57], [2.493, 3.996, 22.048], [7.742, 2.882, 21.763], [0.736, 5.406, 21.567], [7.427, 1.746, 18.373], [2.651, 4.328, 19.889], [4.576, 4.527, 17.937], [9.495, 8.033, 17.992], [4.361, 7.33, 17.903], [2.494, 7.813, 23.579], [2.164, 1.467, 19.227], [3.964, 0.246, 19.441], [7.982, 4.235, 17.945], [5.995, 5.374, 23.527], [8.132, 7.133, 16.703], [5.994, 7.815, 23.584], [2.401, 7.967, 17.638], [6.0, 9.249, 22.056], [7.752, 0.158, 21.572], [0.764, 0.055, 19.441], [7.792, 5.46, 19.525], [5.993, 4.0, 22.053], [5.465, 9.55, 16.14], [9.492, 2.567, 23.58], [2.494, 0.124, 23.521], [7.746, 6.663, 23.155], [2.493, 2.565, 23.579], [2.73, 7.341, 15.738], [9.462, 6.665, 19.438], [0.747, 8.133, 21.757], [9.491, 5.375, 23.523], [2.498, 9.249, 22.054], [5.454, 2.355, 15.996], [9.352, 3.292, 13.695], [1.247, 5.616, 15.739], [7.4, 6.094, 15.145], [2.38, 1.167, 13.502], [4.086, 0.724, 16.27], [0.712, 3.78, 18.289], [4.223, 8.589, 14.596], [0.169, 4.009, 15.418], [5.382, 4.061, 13.885], [5.663, 7.025, 15.513], [4.218, 5.38, 15.704], [7.808, 9.287, 17.923], [5.006, 3.594, 12.081], [10.191, 1.818, 16.729], [3.393, 9.839, 17.752], [2.274, 2.211, 16.316], [9.395, 7.284, 12.1]]}, "run_times": ["melt and quench of 2 cells with the learned potential PET-MAD, 64 runs (162 atoms): 2,270 to 4,951 s each on 4 vCPUs (AMD EPYC, Intel Xeon).", "r²SCAN relaxation, 128 runs (162 atoms): 87 to 965 s each on 16 vCPUs (AMD EPYC, Intel Xeon).", "HSE06 single point, 4 runs (162 atoms): 624 to 1,263 s each on 16 vCPUs (AMD EPYC, Intel Xeon)."]}